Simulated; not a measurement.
{"formula": "TaFe2Pt8", "space_group": "C2/m", "property": "magnetocrystalline anisotropy and orbital moments", "method": {"name": "r²SCAN with spin–orbit coupling, in the projected form, by second variation, summed by tetrahedra", "program": "dft", "known_error": "On 20 ferromagnetic metals in our tests, given their measured structures and orders, it had the measured easy direction for 16 and the anisotropy constant within a factor of two for 10, but another order can reverse its sign. r²SCAN has no unique form for spins that can tilt. On 60 random magnets with small cells, in the DFT code but with smearing, older PAW data and coarser k-meshes, the spin–orbit part in its multicollinear form, which we trust less, differed from the projected form's by a median of 21%, and had the other sign for 6. In the projected form, second variation came within 10% of self-consistent runs for 56 of the 58 of those that had both."}, "notes": ["The anisotropy field is 2K/M, the magnetic hardness is √(K/μ₀M²), and the bound on the energy product is for a coercivity as large as that field.", "With so heavy an element, second variation can be a third off a self-consistent result.", "The anisotropy is for 0 K, and includes the dipolar energy. We haven't tested the orbital moments against measurements.", "An element's sites are numbered as they come in the structure.", "The remaining notes are on the crystal's structure and ground state.", "r²SCAN puts the magnetic metals Cr, Fe and Co too low in energy beside many of their compounds, so one that has been made can seem unstable, most of all where that element is among its competing phases.", "r²SCAN can give a metal moments that are too large, or that the real one lacks, and can choose the wrong order."], "values": {"anisotropy_constant_MJ_per_m3": 3.02, "anisotropy_energy_meV_per_magnetic_atom": 1.6, "easy_axis": "b", "hard_axis": "[−0.07 0 1]", "direction_is_clear_of_the_k_point_error": true, "anisotropy_field_T": 13, "magnetic_hardness_parameter": 3.44, "bound_on_the_energy_product_kJ_per_m3": 64, "spin_magnetisation_T": 0.57, "orbital_moments_μB": {"spins along b": {"Ta": -0.021, "Fe": 0.068, "Pt1": 0.061, "Pt2": 0.035, "Pt3": 0.031, "Pt4": 0.026}, "spins along [101]": {"Ta": 0.0, "Fe": 0.068, "Pt1": 0.058, "Pt2": 0.037, "Pt3": 0.026, "Pt4": 0.011}}}, "structure": {"cell": {"a": 14.027, "b": 3.944, "c": 6.267, "beta": 107.53}, "sites": [["Ta", "2a", 0, 0, 0], ["Fe", "4i", 0.2795, 0, 0.3552], ["Pt", "4i", 0.104, 0, 0.4525], ["Pt", "4i", 0.1817, 0, 0.9184], ["Pt", "4i", 0.3603, 0, 0.812], ["Pt", "4i", 0.4564, 0, 0.2732]], "relaxed_in": "r²SCAN", "starting_structure": "a calculated one from the Alexandria database"}, "ground_state": {"method": "r²SCAN", "program": "dft", "energy_above_hull_meV_per_atom": 47, "magnetic_order": "ferromagnetic"}, "notes_on_the_results": {"notes": ["Spin–orbit coupling is added to the collinear state by second variation. In r²SCAN the spin moments within atomic spheres are Ta −0.08, Fe 3.44, Pt1 0.27, Pt2 0.20, Pt3 0.18, Pt4 0.11 μB.", "The easiest direction is b. Spins along [101] cost 1.56 meV per magnetic atom more, and along [−0.07 0 1], the hardest, 3.47. The barrier between the first two is K = 3.02 MJ/m³, to within about 0.19 from the k-points and how they are summed.", "In meV per magnetic atom, the energy along [101] less that along b is made of +1.71 from spin–orbit coupling in second variation with smearing, −0.20 from removing the smearing and +0.05 from the dipolar fields between the atoms (without a sample's shape). Half the change in each element's spin–orbit energy is Ta −0.10, Fe +0.17, Pt +1.92. That splits what two elements cause together equally between them, and would add up to the first part if second order were exact.", "Orbital moments are means over a site's atoms, projected on orthogonalised (Löwdin) atomic orbitals, in second variation, and positive where parallel to the atom's spin.", "The dipolar part is summed over the spin density of the run without spin–orbit coupling. It leaves out each atom's field on itself, taking an atom to be all the points that lie nearest to it.", "In its projected form, r²SCAN sees the spin density only along the direction that is being tested, so a tilt of the spins away from that direction has no exchange field.", "The finest k-mesh has 7,290 points. The directions' energies are summed on it by tetrahedra, which have no smearing but converge more slowly with the k-mesh. The density, the spin and orbital moments and the elements' shares have a Gaussian smearing of 0.1 eV. The PAW data and the cutoff, of 627 eV, are the defaults of the DFT code."]}, "run_times": {"this_property": ["r²SCAN single point (11 atoms, 270 k-points, spin-polarised): 57 s on 8 vCPUs (Intel Xeon).", "NumPy and SciPy, dipolar sum over the spin density: 8 s on 8 vCPUs (Intel Xeon).", "r²SCAN single point with force-theorem magnetic anisotropy, continued from the converged state, 2 runs (11 atoms, 270 k-points, spin-polarised): 8.8 min (2,160-point k-mesh for the non-self-consistent bands) and 22 min (7,290-point k-mesh for the non-self-consistent bands) on 8 vCPUs (Intel Xeon).", "Together these used 4.2 vCPU-hours."]}}